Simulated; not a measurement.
{"formula": "KAg2SbS4", "space_group": "I-42m", "property": "the band gap in LAK, TASK, mTASK or HLE17, semilocal stand-ins for a hybrid", "method": {"name": "a meta-GGA made for gaps, starting from the crystal as relaxed in r²SCAN+rVV10", "program": "VASP 6.6.1", "settings": {"functional": "LAK"}, "run_in": "LAK", "in_general": "Each meta-GGA is self-consistent on the ground state's structure and magnetic order, without spin–orbit coupling. In our tests against measured gaps, mean errors for s–p semiconductors and wide-gap insulators were: TASK +0.1 and −0.5 eV, mTASK +0.4 and +0.5, LAK −0.2 and −2.4, HLE17 −0.3 and −1.7, and r²SCAN −0.6 and −2.5. All were low for oxides with empty d shells, and TASK averaged −0.7 in oxides and fluorides. VASP gives the levels, and our own scripts find the band edges. Any check in GPAW calls Libxc through a wrapper of our own for LAK and HLE17, and makes some of its PAW files afresh."}, "values": {"band_gap_in_LAK_in_eV": 0.93, "excess_of_the_least_direct_gap_over_the_band_gap_in_LAK_in_eV": 0.62}, "structure": {"cell": {"a": 6.865, "c": 8.349}, "sites": [["K", "2a", 0, 0, 0], ["Ag", "4d", 0, 0.5, 0.25], ["Sb", "2b", 0, 0, 0.5], ["S", "8i", 0.1996, 0.1996, 0.3409]], "relaxed_in": "r²SCAN+rVV10", "starting_structure": "a measured one from the Crystallography Open Database"}, "notes_on_the_results": {"notes": ["Band gap in LAK, by VASP, on the structure that r²SCAN+rVV10 gave: 0.93 eV, indirect, from the zone-boundary point k = (0, 0, 1) to Γ. The least direct gap is 1.55 eV, at the zone-boundary point k = (0, 0, 1). Here k is in the reciprocal axes of the conventional cell.", "Band gap in r²SCAN+rVV10 itself, by our DFT code in the ground state: 0.59 eV, indirect, from the zone-boundary point k = (0, 0, 1) to Γ."]}, "run_times": {"this_calculation": ["VASP, LAK ground state and band-edge search (8 atoms, 5×5×5 k-mesh): 2.6 min on 16 vCPUs (AMD EPYC)."]}}